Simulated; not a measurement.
{"formula": "Y3Cu3Sb4", "space_group": "I-43d", "property": "surface energy and band edges", "of": {"face": "(2 1 1)", "terminations": ["Sb, with Y at 0.12 Å beneath it as cut", "Y, with Sb at 0.49 Å beneath it as cut"]}, "method": {"name": "r²SCAN on a slab", "program": "dft"}, "notes": ["The cut breaks 17.8 Y–Sb (3.26 to 3.37 Å) and 5.4 Cu–Sb (2.65 Å) bonds per nm², besides 7.1 Y–Cu (2.93 Å) contacts, for the two new faces together.", "The slab's two sides differ, so its energy and stress are their means, and any pair of numbers is in the order of the terminations.", "The slab is bare and stoichiometric. A learned potential (PET-OMat) chose its cut.", "The values leave out spin–orbit coupling."], "caution": "Some of these results are doubtful; see the notes after them.", "structure": {"cell": {"a": 9.569}, "sites": [["Y", "12a", 0.375, 0, 0.25], ["Cu", "12b", 0.875, 0, 0.25], ["Sb", "16c", 0.0782, 0.0782, 0.0782]], "relaxed_in": "r²SCAN", "starting_structure": "a calculated one from the Materials Project", "slab": {"atoms": 100, "thickness_A": 19.5, "surface_cell": {"a": 8.29, "b": 13.53, "gamma": 90.0}}}, "values": {"mean_surface_energy_J_per_m2": null, "ionisation_energy_eV": null, "electron_affinity_eV": null}, "ground_state": {"method": "r²SCAN", "program": "dft", "energy_above_hull_meV_per_atom": 8, "magnetic_order": "none"}, "notes_on_the_results": {"notes": ["As cut, the slab has an electric field inside, from a polar cut or from charge that passes between its sides, and it wasn't relaxed. Another termination of this face needn't have one. Such a field tilts a slab's levels, and makes its energy depend on its thickness. So its figures are unreliable, and none is given as a value.", "The remaining notes are on the crystal's structure and ground state.", "In r²SCAN, a gap as narrow as this crystal's is often half the real one, or less."], "on_the_method": {"known_error": "None applies, since it gives no value."}}, "run_times": {"this_property": ["The learned potential PET-OMat, first guess at the structure, which DFT may not use (20 atoms): 7 s on 4 vCPUs (AMD EPYC).", "The learned potential PET-OMat, screening and relaxations of candidate slabs, 3 runs (at most 128 atoms): from 83 s (1 face) to 4.0 min (7 faces) on 16 vCPUs, summing to 6.9 min.", "r²SCAN single point, 26 runs: from 26 s (60 atoms, 9 k-points, cell with vacuum) to 9.5 min (200 atoms, 6 k-points, cell with vacuum) on 16 vCPUs, summing to 87 min.", "r²SCAN single point, 4 runs: from 46 s (40 atoms, 4 k-points, cell with vacuum) to 72 s (20 atoms, 80 k-points) on 4 vCPUs, summing to 3.9 min.", "r²SCAN single point (200 atoms, 18 k-points, cell with vacuum): 11 min on 32 vCPUs (Intel Xeon).", "r²SCAN relaxation in a fixed cell, 9 runs (cell with vacuum): from 47 s (40 atoms, 9 k-points, 5 steps) to 6.5 min (120 atoms, 6 k-points, 7 steps) on 16 vCPUs (Intel Xeon), summing to 31 min.", "r²SCAN relaxation in a fixed cell (200 atoms, 6 k-points, cell with vacuum, 6 steps): 8.9 min on 32 vCPUs (Intel Xeon).", "HSE06 single point with band energies (20 atoms, 32 k-points, bands at 1 k-point): 91 s on 16 vCPUs (AMD EPYC).", "r²SCAN single point with band energies, 2 runs (20 atoms, bands at 1 k-point): 19 s (32 k-points) and 31 s (4×4×4 k-mesh) on 4 vCPUs (Intel Xeon).", "r²SCAN single point with band energies, 2 runs (cell with vacuum): 2.6 min (60 atoms, 16 k-points, bands at 20 k-points) and 5.8 min (100 atoms, 9 k-points, bands at 12 k-points) on 16 vCPUs (Intel Xeon).", "r²SCAN single point with band energies (200 atoms, 6 k-points, bands at 10 k-points, cell with vacuum): 18 min on 32 vCPUs (Intel Xeon).", "HSE06 single point, 3 runs (cell with vacuum): from 65 s (40 atoms, 4 k-points) to 12 min (60 atoms, 6 k-points) on 16 vCPUs, summing to 17 min.", "Together these used 61 vCPU-hours.", "These runs were for 8 cuts of its faces together."]}}